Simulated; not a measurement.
{"formula": "RbBaPS4", "space_group": "Pnma", "property": "dielectric response", "method": {"name": "r²SCAN perturbation theory for the field, and r²SCAN+rVV10 finite displacements for the vibrations, at 0 K", "program": "dft", "known_error": "In our tests against measurements, in r²SCAN, electronic permittivities of main-group and closed-shell compounds were typically 4% too high (65 crystals), and static ones under 20 were 4% off (85, mostly measured at room temperature)."}, "notes": ["The indices and the reflectance, at normal incidence, hold well below the gap and above the vibrations, and the polarisability is by Clausius and Mossotti's relation. A single permittivity is a mean over directions, and the single index and the reflectance follow from the mean electronic permittivity. The principal indices are listed lowest first, and the birefringence is their spread.", "Tensors have x along a and y in the plane of a and b, and a Born tensor is that of the atom at its site's listed position, with a row for each direction of the field. An element's sites are numbered in the structure's order.", "The listed frequencies are harmonic, at Γ and transverse, with each degenerate set given once. Stability away from Γ wasn't calculated.", "The remaining notes are on the crystal's structure and ground state.", "The gap in r²SCAN+rVV10 is typically 20 to 30% too narrow, by our tests."], "structure": {"cell": {"a": 11.433, "b": 6.711, "c": 10.051}, "sites": [["Rb", "4c", 0.0853, 0.25, 0.1558], ["Ba", "4c", 0.1496, 0.25, 0.6041], ["P", "4c", 0.3153, 0.25, 0.892], ["S", "4c", 0.4095, 0.25, 0.0658], ["S", "4c", 0.4202, 0.25, 0.7266], ["S", "8d", 0.213, 0.0018, 0.8831]], "relaxed_in": "r²SCAN+rVV10", "starting_structure": "a calculated one from the Materials Project"}, "values": {"static_permittivity": 8.81, "electronic_permittivity": 3.92, "ionic_permittivity": 4.89, "refractive_index": 1.98, "principal_refractive_indices": [1.958, 1.965, 2.017], "birefringence": 0.058, "reflectance_below_the_gap": 0.108, "electronic_polarisability_Å3_per_formula_unit": 22.7, "static_permittivity_tensor": [[9.22, 0, 0], [0, 9.54, 0], [0, 0, 7.68]], "electronic_permittivity_tensor": [[3.84, 0, 0], [0, 4.07, 0], [0, 0, 3.86]], "born_charges_e": [{"site": "Rb", "mean": 1.32, "tensor": [[1.33, 0, -0.18], [0, 1.29, 0], [-0.12, 0, 1.36]]}, {"site": "Ba", "mean": 2.52, "tensor": [[2.53, 0, 0.37], [0, 2.5, 0], [0.21, 0, 2.51]]}, {"site": "P", "mean": 2.41, "tensor": [[2.23, 0, 0.02], [0, 2.7, 0], [0.13, 0, 2.31]]}, {"site": "S1", "mean": -1.6, "tensor": [[-1.56, 0, -0.42], [0, -1.39, 0], [-0.58, 0, -1.83]]}, {"site": "S2", "mean": -1.51, "tensor": [[-1.75, 0, 0.2], [0, -0.98, 0], [0.24, 0, -1.78]]}, {"site": "S3", "mean": -1.57, "tensor": [[-1.39, -0.49, -0.18], [-0.58, -2.05, 0.2], [-0.26, 0.2, -1.28]]}], "infrared_active_frequencies_cm-1": [38, 41, 54, 67, 70, 73, 83, 89, 97, 99, 107, 125, 129, 141, 147, 150, 207, 219, 223, 259, 261, 264, 286, 292, 424, 426, 555, 555, 555, 560, 570], "permittivity_that_each_adds": [0.83, 0.22, 0.11, 0.03, 0.08, 0.76, 0.04, 0.54, 0.01, 0.39, 0.5, 0.22, 0.25, 0.09, 0.21, 0.13, 0.02, 0.02, 0.0, 0.01, 0.03, 0.02, 0.04, 0.02, 0.0, 0.0, 0.14, 0.02, 0.02, 0.08, 0.07], "other_optical_frequencies_cm-1": [33, 34, 35, 36, 40, 49, 54, 56, 65, 66, 66, 71, 76, 84, 84, 85, 94, 95, 98, 98, 105, 106, 126, 131, 132, 132, 136, 153, 154, 204, 205, 211, 218, 218, 259, 259, 260, 260, 261, 285, 295, 423, 425, 543, 552, 553, 553, 558, 561, 584], "highest_polar_longitudinal_frequency_cm-1": 589}, "ground_state": {"method": "r²SCAN+rVV10", "program": "dft", "energy_above_hull_meV_per_atom": 0, "magnetic_order": "none"}, "notes_on_the_results": {"notes": ["Of the 4.89 that the ions add to the mean permittivity, 0.83 comes from the vibration at 38 cm⁻¹ (kinetic energy 85% Rb), 0.76 from that at 73 cm⁻¹ (48% Ba, 38% S and 10% Rb) and 0.54 from that at 89 cm⁻¹ (63% S and 32% Rb). The polar vibrations' mean frequency, weighted by what each adds and taken over inverse squares, is 66 cm⁻¹.", "The lowest optical vibration's kinetic energy is 52% Rb and 46% S, and the highest one's 62% P and 37% S.", "The structure's symmetry forbids piezoelectricity."]}, "run_times": {"this_property": ["r²SCAN+rVV10 finite-difference Γ-point phonons with their ground state (28 atoms, 24 k-points): 4.6 min on 16 vCPUs (AMD EPYC).", "r²SCAN DFPT permittivity and Born charges with their ground state (28 atoms, 24 k-points, further k-points of its own for the field's response): 83 s on 16 vCPUs (AMD EPYC).", "Together these used 96 vCPU-minutes."]}}